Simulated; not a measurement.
{"material": "amorphous SiO₂/largely crystalline HfO₂ with an oxide layer of 75% Pb and 25% Sc", "family": "dipole layers between amorphous silica and largely crystalline hafnia", "design": {"dopant": "Sc", "codopant": "Pb", "share": 75}, "added_cations_1e14_per_cm2": {"Pb": 5.44, "Sc": 1.81}, "method": "Learned potentials made this structure. NEP89 quenched the two films, and PET-MAD relaxed them, and then, with every mass set to 25 u, melted the middle of the stack at 5000 K, held it at 3200 K for 4.5 ps, cooled it to 1400 K in 9 ps and then to 100 K, and relaxed it. r²SCAN at 500 eV (PAW, Γ point, dipole correction) then relaxed it for up to 12 steps, towards 0.12 eV/Å. Atoms tagged 0 stayed where the potentials put them, and those tagged 2 moved as one body. The undoped stacks' and crystalline oxides' values were calculated beforehand in the DFT code, with the same PAW files. A threshold shift is the vacuum step of a blank, which is the same stack with a layer of HfO₂, less this stack's.", "check_against_measurements": "This method missed its check: for six elements, differences between mean shifts were 0.32 V off, where 0.25 was allowed and predicting no change gives 0.44. That supports a large change's direction, and not its size. The other quantities are unchecked. No measured shift was compared for Pb. Measured with Sc alone, in other stacks: −0.05 V for a whole film of its oxide, with fixed charge taken out (Adachi et al., ECS Transactions 11(4), 157, 2007).", "limits": "There is no silicon channel, gate metal or fixed charge, and the layer was put at the interface by hand. The potentials have no explicit long-range electrostatics. PET-MAD's energies favour large dipoles more than r²SCAN's do, so it probably exaggerates differences between layers. The slab's free faces can set its gap. The melt's height is fixed by an assumed volume for each oxide, which the added thickness mostly repeats.", "note": "This is one small glass. Its step scatters from glass to glass by 0.6 to 1.2 V, depending on the layer, so only the mean of many is a prediction. A state's shares are as the DFT code divides it among the atoms, and another division would give other shares.", "zero_of_the_shifts": "The blank only adds HfO₂ to HfO₂, which should shift nothing, yet its vacuum step lies 0.26 ± 0.05 V from that of the stack with no layer, for an unknown cause. So the zero of these shifts is unsure by about that much, and those from the blank were mostly more negative than the measured ones.", "threshold_shift_of_all_cells_V": {"mean": -0.781, "standard_error": 0.069, "cells": 127, "mean_from_the_stack_with_no_layer": -0.507}, "r2SCAN": {"vacuum_step_hafnia_less_silica_eV": -1.357, "slab_gap_eV": 3.434, "highest_filled_state_shares": {"Si": 0.01, "O": 0.77, "Hf": 0.03, "Pb": 0.19, "Sc": 0.0}, "lowest_empty_state_shares": {"Si": 0.0, "O": 0.45, "Hf": 0.55, "Pb": 0.0, "Sc": 0.0}, "threshold_shift_V": -0.248, "largest_force_left_eV_per_angstrom": 0.097, "dopants": {"Pb": {"effective_coordination_number": 3.68, "oxygen_bond_angstrom": 2.4, "share_of_its_oxygens_on_Si": 0.63, "share_of_its_oxygens_on_Hf": 0.58}, "Sc": {"effective_coordination_number": 4.9, "oxygen_bond_angstrom": 2.053, "share_of_its_oxygens_on_Si": 0.3, "share_of_its_oxygens_on_Hf": 0.7}}, "Si_O_Si_bridges": 39, "oxygens_on_one_Si": 18, "O_O_bonds": 0}, "structure_from_the_learned_potentials": {"cell_angstrom": [10.5, 10.5, 30.0], "elements": "Si Si O O Si O O Si O Si Si Si O O O O Si Si O O O O Si O O O O O Si O Si O O O O O Si O Si O Si O O O O O O O O O Si O Si Si Si Si O Si O O O O O Si Si O O O O O O Si O Hf O Hf O O O O O O O O O Hf O Hf Hf O O O O O O Hf Hf O Hf Hf O O O O O O Hf Hf O Hf Hf Hf O O Hf O Hf O O Hf O Hf O O Hf Hf O Hf O O O O O O Hf O O O O Hf O Hf O O O Pb Pb O O Pb O Sc Sc O O Pb O O O Pb Pb", "tags": "01100001000110100010110101011010010101101011100000010111000111101101010122212111112121121221121211112112222111212221222222221211222111221122111111111111111111111", "positions_angstrom": [[4.136, 7.156, 6.563], [7.811, 0.042, 12.366], [7.776, 3.513, 11.547], [8.192, 3.64, 8.881], [0.783, 10.255, 6.215], [3.46, 0.611, 9.247], [5.888, 6.121, 8.782], [4.994, 7.286, 19.336], [10.328, 5.417, 8.16], [1.398, 2.364, 6.709], [1.23, 7.497, 6.134], [4.178, 6.484, 11.872], [0.394, 8.103, 11.886], [1.045, 3.868, 6.285], [2.738, 2.829, 10.386], [9.166, 0.664, 9.08], [3.33, 0.616, 7.64], [4.938, 7.411, 9.178], [2.298, 8.703, 20.253], [4.761, 0.127, 7.1], [6.127, 2.552, 13.271], [0.887, 3.981, 15.347], [5.347, 4.935, 7.76], [3.062, 0.856, 12.106], [4.253, 4.158, 8.669], [8.664, 1.065, 13.343], [7.31, 9.97, 7.316], [1.319, 6.411, 10.141], [9.385, 8.171, 11.234], [4.71, 5.647, 6.444], [8.868, 3.766, 10.303], [0.608, 2.029, 8.09], [0.932, 1.259, 5.58], [1.118, 0.699, 10.334], [3.703, 7.352, 8.122], [3.992, 5.002, 11.231], [5.804, 9.42, 7.384], [5.348, 2.875, 10.654], [2.093, 3.311, 16.263], [8.168, 1.87, 6.935], [10.496, 1.481, 9.487], [9.794, 10.191, 6.811], [2.82, 4.582, 16.997], [6.992, 0.988, 11.31], [2.709, 6.951, 12.396], [0.265, 6.257, 5.691], [1.03, 7.616, 7.764], [5.348, 8.243, 6.316], [2.071, 10.156, 7.233], [5.714, 8.797, 8.888], [7.937, 3.423, 7.308], [10.034, 2.667, 10.48], [8.584, 0.428, 7.558], [2.679, 1.18, 10.58], [4.053, 3.746, 10.22], [1.24, 6.694, 11.752], [6.418, 3.913, 7.131], [10.377, 4.962, 6.598], [2.784, 7.264, 5.706], [4.568, 7.509, 10.71], [8.436, 7.226, 12.202], [9.369, 5.203, 10.67], [5.208, 6.539, 13.089], [0.256, 6.779, 8.929], [6.493, 2.471, 11.678], [8.832, 9.664, 11.456], [2.973, 2.084, 7.01], [9.592, 7.717, 9.661], [0.846, 8.879, 5.364], [5.77, 8.727, 19.353], [8.918, 4.305, 6.353], [6.547, 5.831, 17.28], [3.52, 0.326, 24.572], [10.14, 7.323, 23.108], [6.006, 2.074, 22.808], [7.092, 5.333, 20.72], [6.003, 5.573, 22.816], [8.818, 8.839, 19.384], [5.926, 5.938, 18.909], [5.484, 3.931, 21.038], [0.423, 7.452, 18.393], [2.197, 7.218, 15.921], [0.754, 9.072, 22.816], [7.256, 7.27, 17.154], [0.752, 5.574, 22.822], [9.696, 4.655, 16.142], [7.636, 4.56, 17.204], [2.227, 2.074, 24.2], [7.895, 2.484, 14.492], [8.768, 3.822, 24.577], [8.729, 2.079, 22.613], [8.572, 4.367, 14.298], [7.472, 0.661, 20.732], [3.482, 2.081, 22.616], [9.649, 6.624, 15.937], [10.139, 3.823, 23.105], [10.4, 5.41, 19.803], [6.58, 1.985, 15.888], [7.495, 2.522, 17.731], [5.971, 2.028, 20.467], [6.004, 9.072, 22.813], [0.961, 0.402, 15.175], [9.065, 1.46, 18.424], [3.48, 9.071, 22.62], [3.518, 3.823, 24.575], [8.726, 5.572, 22.62], [2.226, 5.572, 24.205], [7.346, 9.113, 20.673], [9.136, 2.499, 16.137], [0.361, 9.18, 19.922], [2.225, 9.072, 24.204], [2.388, 6.932, 21.148], [8.768, 0.326, 24.567], [8.767, 7.323, 24.578], [7.474, 9.072, 24.201], [9.532, 9.477, 16.48], [10.142, 0.324, 23.1], [6.327, 3.822, 24.626], [3.477, 5.572, 22.618], [7.476, 2.074, 24.197], [3.517, 7.322, 24.573], [4.892, 0.324, 23.102], [6.329, 0.325, 24.626], [1.077, 3.822, 24.632], [9.12, 7.868, 17.492], [7.474, 5.572, 24.203], [8.554, 5.898, 19.486], [2.084, 6.366, 17.677], [1.079, 0.324, 24.626], [1.077, 7.325, 24.636], [6.326, 7.324, 24.629], [7.628, 3.26, 19.785], [4.789, 0.46, 20.952], [0.208, 4.884, 17.891], [4.889, 3.823, 23.101], [8.728, 9.069, 22.618], [7.016, 7.235, 21.201], [2.034, 5.659, 19.774], [0.754, 2.075, 22.813], [4.889, 7.321, 23.102], [5.797, 1.809, 18.517], [0.054, 0.825, 16.985], [0.218, 7.225, 21.016], [10.132, 3.782, 20.912], [10.261, 0.28, 20.982], [1.322, 1.841, 13.484], [6.927, 7.67, 14.06], [3.765, 7.329, 18.304], [5.448, 5.658, 16.166], [3.725, 10.204, 19.109], [3.084, 2.683, 15.094], [9.168, 1.932, 20.443], [9.111, 5.37, 12.587], [0.938, 10.251, 18.39], [6.769, 9.716, 13.268], [4.737, 1.154, 14.618], [0.528, 5.627, 12.726], [4.432, 7.037, 20.85], [1.49, 2.22, 17.265], [3.663, 5.549, 14.854], [0.655, 8.569, 14.809]]}, "structure_after_r2SCAN": {"cell_angstrom": [10.5, 10.5, 30.0], "elements": "Si Si O O Si O O Si O Si Si Si O O O O Si Si O O O O Si O O O O O Si O Si O O O O O Si O Si O Si O O O O O O O O O Si O Si Si Si Si O Si O O O O O Si Si O O O O O O Si O Hf O Hf O O O O O O O O O Hf O Hf Hf O O O O O O Hf Hf O Hf Hf O O O O O O Hf Hf O Hf Hf Hf O O Hf O Hf O O Hf O Hf O O Hf Hf O Hf O O O O O O Hf O O O O Hf O Hf O O O Pb Pb O O Pb O Sc Sc O O Pb O O O Pb Pb", "tags": "01100001000110100010110101011010010101101011100000010111000111101101010122212111112121121221121211112112222111212221222222221211222111221122111111111111111111111", "positions_angstrom": [[4.136, 7.156, 6.563], [7.585, -0.161, 12.14], [7.704, 3.337, 11.486], [8.192, 3.64, 8.881], [0.783, 10.255, 6.215], [3.46, 0.611, 9.247], [5.888, 6.121, 8.782], [4.981, 6.662, 19.194], [10.328, 5.417, 8.16], [1.398, 2.364, 6.709], [1.23, 7.497, 6.134], [4.137, 6.474, 11.871], [0.321, 8.116, 11.822], [1.045, 3.868, 6.285], [2.684, 2.812, 10.382], [9.166, 0.664, 9.08], [3.33, 0.616, 7.64], [4.938, 7.411, 9.178], [2.279, 8.092, 20.089], [4.761, 0.127, 7.1], [6.016, 2.316, 13.161], [0.801, 3.448, 15.18], [5.347, 4.935, 7.76], [3.105, 0.778, 12.06], [4.253, 4.158, 8.669], [8.473, 0.756, 13.176], [7.31, 9.97, 7.316], [1.31, 6.406, 10.136], [9.294, 8.033, 11.209], [4.71, 5.647, 6.444], [8.83, 3.703, 10.33], [0.608, 2.029, 8.09], [0.932, 1.259, 5.58], [1.116, 0.668, 10.327], [3.703, 7.352, 8.122], [3.888, 5.008, 11.214], [5.804, 9.42, 7.384], [5.267, 2.865, 10.62], [2.012, 2.76, 16.087], [8.168, 1.87, 6.935], [10.501, 1.47, 9.483], [9.794, 10.191, 6.811], [2.782, 4.01, 16.801], [6.823, 0.855, 11.115], [2.689, 7.044, 12.347], [0.265, 6.257, 5.691], [1.03, 7.616, 7.764], [5.348, 8.243, 6.316], [2.071, 10.156, 7.233], [5.714, 8.797, 8.888], [7.937, 3.423, 7.308], [10.037, 2.644, 10.482], [8.584, 0.428, 7.558], [2.674, 1.164, 10.563], [3.986, 3.749, 10.206], [1.224, 6.736, 11.729], [6.418, 3.913, 7.131], [10.377, 4.962, 6.598], [2.784, 7.264, 5.706], [4.624, 7.48, 10.727], [8.452, 7.106, 12.295], [9.342, 5.11, 10.803], [5.132, 6.432, 13.121], [0.256, 6.779, 8.929], [6.409, 2.342, 11.576], [8.596, 9.466, 11.241], [2.973, 2.084, 7.01], [9.517, 7.585, 9.643], [0.846, 8.879, 5.364], [5.763, 8.095, 19.214], [8.918, 4.305, 6.353], [6.502, 5.231, 17.133], [3.496, -0.332, 24.418], [10.116, 6.665, 22.954], [5.982, 1.416, 22.654], [7.053, 4.687, 20.567], [5.979, 4.915, 22.662], [8.795, 8.203, 19.25], [5.9, 5.311, 18.763], [5.441, 3.279, 20.891], [0.405, 6.899, 18.219], [2.23, 6.616, 15.782], [0.73, 8.414, 22.662], [7.218, 6.664, 17.013], [0.728, 4.916, 22.668], [9.641, 4.105, 16.056], [7.588, 3.969, 17.071], [2.203, 1.416, 24.046], [7.754, 2.124, 14.388], [8.744, 3.164, 24.423], [8.705, 1.421, 22.459], [8.556, 3.968, 14.208], [7.438, 0.017, 20.608], [3.458, 1.423, 22.462], [9.634, 6.079, 15.775], [10.115, 3.166, 22.951], [10.385, 4.782, 19.693], [6.482, 1.494, 15.74], [7.404, 1.904, 17.569], [5.936, 1.376, 20.324], [5.98, 8.415, 22.659], [0.828, -0.132, 15.022], [8.972, 0.827, 18.253], [3.456, 8.414, 22.466], [3.494, 3.165, 24.421], [8.702, 4.915, 22.466], [2.202, 4.914, 24.051], [7.332, 8.473, 20.547], [9.062, 1.983, 15.99], [0.356, 8.57, 19.727], [2.201, 8.414, 24.05], [2.372, 6.337, 21.007], [8.744, -0.332, 24.413], [8.743, 6.665, 24.424], [7.451, 8.414, 24.047], [9.438, 8.916, 16.365], [10.119, -0.334, 22.946], [6.303, 3.164, 24.472], [3.453, 4.915, 22.464], [7.452, 1.416, 24.043], [3.493, 6.665, 24.419], [4.868, -0.334, 22.948], [6.305, -0.333, 24.472], [1.053, 3.164, 24.478], [9.073, 7.297, 17.352], [7.45, 4.914, 24.049], [8.539, 5.237, 19.362], [2.057, 5.771, 17.541], [1.056, -0.334, 24.472], [1.053, 6.668, 24.482], [6.302, 6.666, 24.475], [7.576, 2.616, 19.634], [4.761, -0.201, 20.802], [0.206, 4.342, 17.757], [4.865, 3.165, 22.947], [8.705, 8.412, 22.464], [6.987, 6.585, 21.054], [2.019, 5.074, 19.63], [0.731, 1.417, 22.659], [4.865, 6.663, 22.948], [5.752, 1.122, 18.385], [-0.024, 0.261, 16.838], [0.204, 6.59, 20.863], [10.111, 3.128, 20.756], [10.227, -0.361, 20.829], [1.088, 1.385, 13.42], [6.837, 7.596, 14.012], [3.759, 6.715, 18.156], [5.394, 5.035, 16.036], [3.751, 9.581, 18.922], [2.936, 2.123, 14.889], [9.127, 1.282, 20.281], [9.167, 5.246, 12.723], [0.91, 9.688, 18.222], [6.496, 9.506, 12.982], [4.57, 0.684, 14.162], [0.559, 5.702, 12.776], [4.41, 6.405, 20.7], [1.388, 1.69, 17.099], [3.658, 5.009, 14.691], [0.635, 7.952, 14.736]]}, "run_times": ["melt and quench of 2 cells with the learned potential PET-MAD, 64 runs (161 atoms): 2,574 to 8,389 s each on 4 vCPUs (AMD EPYC, Intel Xeon).", "r²SCAN relaxation, 128 runs (161 atoms): 114 to 1,259 s each on 16 vCPUs (AMD EPYC, Intel Xeon).", "HSE06 single point, 4 runs (161 atoms): 429 to 962 s each on 16 vCPUs (AMD EPYC, Intel Xeon)."]}